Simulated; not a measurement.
{"formula": "Ni6GeSi", "space_group": "P4/mmm", "property": "optical response and colour of a metal", "method": {"name": "r²SCAN", "program": "dft", "known_error": "In our tests on 21 metals, its reflectance near 633 nm missed the measured one by 4 percentage points in the median, but by 19 to 28 in copper, TiN and AuAl₂, and in an earlier test by 38 in VN."}, "notes": ["The spectrum is that of independent particles, without local fields or spin–orbit coupling. The free electrons' damping isn't calculated, but taken as 0.1 eV. The transitions between bands are smeared by 0.1 eV, and their lifetimes, which would smooth peaks and dips, are left out.", "A reflectance is a flat surface's at normal incidence, and the colour is that of its mirror reflection in daylight. They and ε are means over polarisations. The film is free-standing and has that mean ε, and the sunlight is AM1.5G. The sphere is far smaller than the wavelength, and a value for a range is a mean over photon energy.", "The lowest plasmon is taken as the first energy at which ε₁ rises through zero with an ε₂ under 2, or under 5 if that zero is sharp. The strongest peak of energy loss can lie far higher. Over 8 eV ε₁ often grazes zero, so the plasmon can be many eV wide, and another zero could have counted. Its energy hasn't been tested against measurement."], "caution": "The crystal's structure or ground state is in some doubt; see the notes after the results.", "structure": {"cell": {"a": 3.581, "c": 6.701}, "sites": [["Ni", "1a", 0, 0, 0], ["Ni", "1d", 0.5, 0.5, 0.5], ["Ni", "4i", 0, 0.5, 0.2428], ["Ge", "1b", 0, 0, 0.5], ["Si", "1c", 0.5, 0.5, 0]], "relaxed_in": "r²SCAN", "starting_structure": "a calculated one from the Open Quantum Materials Database"}, "values": {"unscreened_plasma_energy_of_free_electrons_eV": 5.0, "least_unscreened_plasma_energy_over_polarisations_eV": 4.18, "polarisation_of_plasmon_and_onset": "along c", "lowest_plasmon_eV": 19.18, "interband_onset_eV": null, "reflectance_percent": {"450 nm": 52, "550 nm": 60, "633 nm": 63, "650 nm": 64}, "permittivity_at_633_nm": {"ε1": -9.0, "ε2": 18}, "interband_ε2": {"0.5 eV": 56, "0.75 eV": 41, "1 eV": 38, "1.25 eV": 35, "1.5 eV": 29, "2 eV": 17, "3 eV": 8.0, "5 eV": 7.5}, "plasmonic_quality_−ε1/ε2_at_633_nm": 0.49, "colour_CIELAB": {"L*": 82, "a*": 0, "b*": 7, "C*": 7}, "sunlight_absorbed_by_an_opaque_piece_percent": 36, "daylight_through_a_10_nm_film_percent": 28, "width_of_hyperbolic_range_eV": 0.0, "absorption_of_a_small_sphere_in_water_um2_per_um3": {"400 to 700 nm": 22, "700 to 1350 nm": 4.4}, "mean_interband_ε2_from_800_to_2500_nm": 38}, "ground_state": {"method": "r²SCAN", "program": "dft", "energy_above_hull_meV_per_atom": 45, "magnetic_order": "none"}, "notes_on_the_results": {"notes": ["The free electrons' plasma energy is 5.00 eV (4.2 across c and 6.3 along c). The plasmon is given for light polarised along c, where the crystal conducts best. That polarisation's ε₁ first rises through zero at 3.36 eV, but with an ε₂ of 7.5 that is too damped to count as a plasmon. The lowest zero that is sharp, or has little loss, is the plasmon at 19.18 eV.", "Up to 8 eV, the mean ε₂ of the transitions between bands has a local peak of 9.2 at 5.9 eV. For light polarised along c, the ε₂ of the transitions between bands is already over 1 at 0.3 eV, the lowest energy that is looked at, so no onset is given. A clear window, in which it stays under 1 just above the plasmon, is looked for only where the plasmon lies under 5 eV.", "At 633 nm, depending on the polarisation, it reflects 65% across c and 60% along c, a contrast of 5 points.", "Between 0.5 and 5 eV, a small sphere of it in water absorbs with its most prominent peak at 3.58 eV, where its cross-section for each volume is 46 μm² per μm³ and ε is −0.11 + 5.9i for the polarisation that absorbs most. The sphere's plasmon needs ε₁ near −3.5 and a small ε₂.", "From 5.98 eV to 6.75 eV, ε₁ is negative for one polarisation and positive for another, and that is the widest of several such stretches. But to count as hyperbolic it has to be larger in size than ε₂ in both, and no such range is 0.05 eV wide. Within that stretch it comes nearest at 6.56 eV, where ε is 0.93 + 8.5i across c and −0.92 + 8.2i along c.", "The remaining notes are on the crystal's structure and ground state.", "The crystal's relaxation moved far from the starting structure.", "Another structure of this formula, one from the Materials Project in space group P4/mmm too but with its atoms arranged differently, lies 45 meV per atom below the crystal."]}, "run_times": {"this_property": ["r²SCAN single point with independent-particle optics (8 atoms, 720 k-points, 180-point k-mesh for the optics, 125 bands, k·p interpolation between the k-points): 1.9 min on 4 vCPUs (Intel Xeon)."]}}